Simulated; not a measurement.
{"formula": "Ho2SiO4Se", "space_group": "Pbcm", "property": "electronic permittivity and Born charges", "method": {"name": "HSE06 perturbation theory, with the ions held, on the structure from r²SCAN", "program": "our DFT code", "known_error": "In our tests of HSE06 on 19 crystals without moments, the electronic permittivity was typically 2% from the measured one, and at worst 35% too low, but no tested crystal had 4f in the core."}, "notes": ["The indices and the reflectance, at normal incidence, hold well below the gap and above the vibrations, and the polarisability is by Clausius and Mossotti's relation. A single permittivity is a mean over directions, and the single index and the reflectance follow from the mean electronic permittivity. The principal indices are listed lowest first, and the birefringence is their spread.", "Tensors have x along a and y in the plane of a and b, and a Born tensor is that of the atom at its site's listed position, with a row for each direction of the field. An element's sites are numbered in the structure's order.", "The structure's stability wasn't tested in HSE06.", "The remaining notes are on the crystal's structure and ground state.", "Ho is calculated as trivalent, with its 4f electrons held in the core, so their moment and levels are left out. Its PAW file is pslibrary's, regenerated with an added f projector that was set by agreement with VASP.", "The gap in r²SCAN is usually too narrow, but the 4f levels that are left out, above all Pr's and Tb's, can really lie inside a wide gap, and make the real one narrower still."], "caution": "Some of these results are doubtful; see the notes after them.", "structure": {"cell": {"a": 5.971, "b": 6.891, "c": 10.724}, "sites": [["Ho", "4c", 0.1079, 0.25, 0], ["Ho", "4d", 0.3684, 0.5283, 0.25], ["Si", "4c", 0.6125, 0.25, 0], ["O", "8e", 0.2236, 0.5682, 0.0319], ["O", "8e", 0.4451, 0.2407, 0.6208], ["Se", "4d", 0.0756, 0.8731, 0.25]], "relaxed_in": "r²SCAN", "starting_structure": "a calculated one from the Materials Project"}, "values": {"electronic_permittivity": 4.6, "refractive_index": 2.14, "principal_refractive_indices": [2.135, 2.141, 2.158], "birefringence": 0.023, "reflectance_below_the_gap": 0.132, "electronic_polarisability_Å3_per_formula_unit": 14.4, "electronic_permittivity_tensor": [[4.58, 0, 0], [0, 4.66, 0], [0, 0, 4.56]], "born_charges_e": [{"site": "Ho1", "mean": 4.02, "tensor": [[3.77, 0, 0], [0, 4.08, -0.01], [0, 0.22, 4.22]]}, {"site": "Ho2", "mean": 3.96, "tensor": [[4.21, -0.23, 0], [-0.12, 4.08, 0], [0, 0, 3.57]]}, {"site": "Si", "mean": 3.4, "tensor": [[3.76, 0, 0], [0, 2.77, -0.04], [0, -0.2, 3.66]]}, {"site": "O1", "mean": -2.32, "tensor": [[-2.12, -0.23, -0.06], [-0.32, -2.53, 0.21], [-0.06, 0.15, -2.3]]}, {"site": "O2", "mean": -2.31, "tensor": [[-2.64, -0.33, 0.05], [-0.21, -1.91, 0.12], [-0.01, 0.07, -2.39]]}, {"site": "Se", "mean": -2.12, "tensor": [[-2.23, 0.35, 0], [0.41, -2.04, 0], [0, 0, -2.07]]}]}, "ground_state": {"method": "r²SCAN", "program": "our DFT code", "energy_above_hull_meV_per_atom": 0, "magnetic_order_without_4f_moments": "none"}, "notes_on_the_results": {"notes": ["The field's k-mesh was a little too coarse. So HSE06's response is corrected by two thirds of the change that r²SCAN shows from that mesh to a converged one, since HSE06's electronic permittivity changed by about that share in our tests. Uncorrected, the mean electronic permittivity is 4.53."]}, "run_times": {"this_property": ["Our DFT code, HSE06 single point (32 atoms, 8 k-points): 94 s on 16 vCPUs (Intel Xeon).", "Our DFT code, HSE06 DFPT permittivity and Born charges with their ground state (32 atoms, 8 k-points): 15 min on 16 vCPUs (Intel Xeon).", "Our DFT code, r²SCAN DFPT permittivity and Born charges with their ground state, 2 runs (32 atoms): 2.2 min (8 k-points) and 3.0 min (24 k-points, 192-point k-mesh for the field's response in a reduced basis) on 16 vCPUs.", "Together these used 5.7 vCPU-hours."]}}